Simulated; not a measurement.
{"formula": "Sc2TiAl", "space_group": "P4/mmm", "property": "Bader charges", "method": {"name": "r²SCAN, with Bader's analysis of the density", "program": "our DFT code", "known_error": "In our tests on over 100 crystals, our DFT code's and VASP's mean charges of an element differed by 0.01 e in the median, and by about 0.3 e at most, in perchlorates, where our DFT code's match a calculation with all the electrons."}, "notes": ["A Bader charge is not an oxidation state: in a salt it's usually smaller, and in an alloy it also counts how the atoms share the space.", "Our own script averages the atoms' charges, and gives any maximum of the density on a bond between two like atoms of a non-metal or metalloid to those atoms.", "Electrons between the atoms, as in an electride, count as an atom's unless the density has a maximum there.", "The remaining notes are on the crystal's structure and ground state.", "r²SCAN can give a metal moments that are too large, or that the real one lacks, and can choose the wrong order."], "caution": "The crystal's structure or ground state is in some doubt; see the notes after the results.", "structure": {"cell": {"a": 4.372, "c": 4.24}, "sites": [["Sc", "2e", 0, 0.5, 0.5], ["Ti", "1a", 0, 0, 0], ["Al", "1c", 0.5, 0.5, 0]], "relaxed_in": "r²SCAN", "starting_structure": "a calculated one from the Alexandria database"}, "values": {"mean_charges_e": {"Sc": 1.13, "Ti": -0.26, "Al": -2.0}, "mean_basin_volumes_Å3": {"Sc": 13.8, "Ti": 21.9, "Al": 31.4}}, "ground_state": {"method": "r²SCAN", "program": "our DFT code", "energy_above_hull_meV_per_atom": 59, "magnetic_order": "ferromagnetic", "kind_of_order_is_decided_in_this_method": false}, "notes_on_the_results": {"notes": ["The remaining notes are on the crystal's structure and ground state.", "The magnetic order is undecided, since the lowest states are too close to rank with confidence."]}, "run_times": {"this_property": ["Our DFT code, r²SCAN single point with Bader charges (4 atoms, 2,560 k-points, spin-polarised): 64 s on 4 vCPUs (Intel Xeon)."]}}